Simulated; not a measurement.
{"formula": "KPbPS4", "space_group": "Pnma", "property": "dielectric response", "method": {"name": "r²SCAN perturbation theory for the field, and r²SCAN+rVV10 finite displacements for the vibrations, at 0 K", "program": "dft", "known_error": "In our tests of r²SCAN on salts of Pb or Bi, without spin–orbit coupling, no electronic permittivity under 10 was compared with a measurement."}, "notes": ["The indices and the reflectance, at normal incidence, hold well below the gap and above the vibrations, and the polarisability is by Clausius and Mossotti's relation. A single permittivity is a mean over directions, and the single index and the reflectance follow from the mean electronic permittivity. The principal indices are listed lowest first, and the birefringence is their spread.", "Tensors have x along a and y in the plane of a and b, and a Born tensor is that of the atom at its site's listed position, with a row for each direction of the field. An element's sites are numbered in the structure's order.", "The listed frequencies are harmonic, at Γ and transverse, with each degenerate set given once, and a negative one is imaginary. Stability away from Γ wasn't calculated.", "The remaining notes are on the crystal's structure and ground state.", "The gap in r²SCAN+rVV10 is typically 20 to 30% too narrow, by our tests.", "With spin–orbit coupling a gap in r²SCAN+rVV10 is usually too narrow, so it needn't be nearer the real one than the gap without."], "structure": {"cell": {"a": 16.575, "b": 6.608, "c": 6.529}, "sites": [["K", "4c", 0.2113, 0.25, -0.0198], ["Pb", "4c", 0.4779, 0.25, 0.7836], ["P", "4c", 0.4024, 0.25, 0.28], ["S", "4c", 0.0235, 0.25, 0.1483], ["S", "4c", 0.3309, 0.25, 0.5333], ["S", "8d", 0.1221, 0.5026, 0.6031]], "relaxed_in": "r²SCAN+rVV10", "starting_structure": "a measured one from the Crystallography Open Database"}, "values": {"static_permittivity": null, "electronic_permittivity": 5.01, "ionic_permittivity": null, "refractive_index": 2.24, "principal_refractive_indices": [2.026, 2.296, 2.377], "birefringence": 0.351, "reflectance_below_the_gap": 0.146, "electronic_polarisability_Å3_per_formula_unit": 24.4, "static_permittivity_tensor": null, "electronic_permittivity_tensor": [[4.1, 0, 0], [0, 5.27, 0], [0, 0, 5.65]], "born_charges_e": [{"site": "K", "mean": 1.37, "tensor": [[1.75, 0, 0.13], [0, 1.21, 0], [0.1, 0, 1.15]]}, {"site": "Pb", "mean": 3.28, "tensor": [[2.24, 0, 0.13], [0, 3.34, 0], [-0.09, 0, 4.27]]}, {"site": "P", "mean": 2.41, "tensor": [[1.27, 0, -0.49], [0, 2.62, 0], [0.29, 0, 3.34]]}, {"site": "S1", "mean": -1.89, "tensor": [[-1.48, 0, 0.08], [0, -1.69, 0], [0.32, 0, -2.5]]}, {"site": "S2", "mean": -1.62, "tensor": [[-1.55, 0, 0.29], [0, -0.84, 0], [0.22, 0, -2.47]]}, {"site": "S3", "mean": -1.78, "tensor": [[-1.12, -0.04, -0.09], [-0.14, -2.32, -0.19], [0.07, -0.13, -1.89]]}], "infrared_active_frequencies_cm-1": [-32, 11, 43, 60, 68, 77, 89, 95, 95, 105, 116, 120, 130, 133, 150, 157, 192, 227, 228, 249, 261, 262, 284, 286, 423, 424, 537, 544, 545, 563, 573], "permittivity_that_each_adds": null, "other_optical_frequencies_cm-1": [-30, 28, 30, 30, 42, 46, 49, 52, 59, 62, 70, 71, 77, 93, 93, 98, 104, 104, 106, 111, 111, 112, 120, 135, 136, 139, 139, 140, 150, 187, 189, 194, 214, 214, 245, 247, 248, 261, 263, 286, 286, 422, 423, 531, 532, 541, 542, 543, 556, 569], "highest_polar_longitudinal_frequency_cm-1": 587}, "ground_state": {"method": "r²SCAN+rVV10", "program": "dft", "energy_above_hull_meV_per_atom": 0, "magnetic_order": "none"}, "notes_on_the_results": {"notes": ["The static permittivity is too unsure to count as a result. A vibration at Γ is imaginary, at 32i cm⁻¹, so in r²SCAN+rVV10 the crystal would distort, unless zero-point motion or heat holds it. The ions' response holds only at a minimum. Moving the atoms along the vibration at 32i cm⁻¹ would lower the space group to Pna2_1. From the electrons and the real vibrations alone, the static permittivity would be 8.85 along a, 8.70 along b and 16.8 along c, with a mean of 11.4. That leaves out a polar vibration that came out imaginary or at zero, so a real crystal's value may be far higher for a field along that vibration's dipole.", "The lowest optical vibration's kinetic energy is 57% S and 36% Pb, and the highest one's 64% P and 36% S.", "By site, the lowest vibration's kinetic energy is 42% S1, 36% Pb and 11% S3.", "The structure's symmetry forbids piezoelectricity."]}, "run_times": {"this_property": ["r²SCAN+rVV10 finite-difference Γ-point phonons with their ground state (28 atoms, 24 k-points): 3.8 min on 16 vCPUs (Intel Xeon).", "r²SCAN DFPT permittivity and Born charges with their ground state (28 atoms, 24 k-points, further k-points of its own for the field's response): 55 s on 16 vCPUs (AMD EPYC).", "Together these used 75 vCPU-minutes."]}}